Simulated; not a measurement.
{"formula": "YSiTe3", "space_group": "P-31m", "property": "lattice thermal conductivity", "of": {"temperature_K": 300}, "method": {"name": "the phonons' Boltzmann equation with three-phonon, four-phonon and isotope scattering, and wave-like tunnelling between branches, on forces from r²SCAN+rVV10", "program": "The DFT code, phono3py 4.13 and FourPhonon 1.3, with our own scripts for the force constants", "known_error": "In our test of r²SCAN+rVV10 near 300 K on 14 crystals of layers or chains, and none of molecules, it was typically a factor of 1.4 from the measured value, and mostly too high."}, "notes": ["The crystal is taken as perfectly ordered, and any mixing of its elements on one kind of site, as in a solid solution, would usually lower the conductivity, and greatly if their masses differ widely.", "The conductivity is a mean over directions, for the perfect lattice as it is at 0 K, whether or not that survives to this temperature.", "The force constants were fitted to the forces in 96 randomly displaced supercells, with Born charges found by perturbation theory with r²SCAN.", "Across weak bonds the value is the least sure: in three layered crystals, other random supercells moved it by 11 to 24%, and the ratio of the best direction to the worst by up to 37%.", "The strongest bonds set the cubic forces' share, which says little of a loosely held atom.", "The carriers' medians are weighted by the heat that each mode carries, and that of the free path needn't be the product of the other two. These medians follow whichever modes still carry the heat, so more scattering can raise them.", "The carriers' speed along a direction is only its part that way, and the figures that name no direction are of the mean.", "Branches are counted from the lowest at each wavevector.", "The phonons' mesh has 729 wavevectors, and a listed mode's share of the heat is that of all its equivalent wavevectors together. The modes nearest Γ also stand for the longer waves that the mesh misses, so their shares, and those of the lowest frequencies, depend on the mesh.", "Tunnelling between branches is in the conductivity, and is left out of the shares of the heat and of the medians.", "Wavevectors q are in the reciprocal axes of the conventional cell.", "The values leave out spin–orbit coupling.", "The remaining notes are on the crystal's structure and ground state.", "Without spin–orbit coupling, a narrow gap in r²SCAN+rVV10 of a compound of Sb, Te, Hg or Tl can be too wide as well as too narrow.", "With spin–orbit coupling a gap in r²SCAN+rVV10 is usually too narrow, so it needn't be nearer the real one than the gap without."], "caution": "The crystal's structure or ground state is in some doubt; see the notes after the results.", "values": {"conductivity_W_per_m_K": 3.4, "conductivity_by_axis_W_per_m_K": {"a": 4.5, "b": 4.5, "c": 1.1}, "isotopically_pure_conductivity_W_per_m_K": 3.5, "conductivity_in_100_nm_grains_W_per_m_K": 2.1, "conductivity_by_axis_within_one_100_nm_grain_W_per_m_K": {"a": 2.8, "b": 2.8, "c": 0.62}, "frequency_below_which_heat_is_carried_in_100_nm_grains_cm-1": {"50%": 39, "90%": 89}, "percent_of_heat_by_the_lowest_three_branches_in_100_nm_grains": 63, "lattice_thermal_diffusivity_mm2_per_s": 2.9, "isochoric_heat_capacity_MJ_per_m3_K": 1.17, "heat_carriers": {"median_free_path_nm": 55, "median_speed_km_per_s": 1.7, "median_lifetime_ps": 25, "percent_of_heat_capacity_that_carries_half_the_heat": 1.7}, "heat_carriers_along_the_best_direction": {"median_speed_km_per_s": 1.5, "median_lifetime_ps": 24, "percent_of_heat_capacity_that_carries_half_the_heat": 1.1}, "heat_carriers_along_the_worst_direction": {"median_speed_km_per_s": 1.1, "median_lifetime_ps": 56, "percent_of_heat_capacity_that_carries_half_the_heat": 0.29}, "frequency_below_which_heat_is_carried_cm-1": {"50%": 32, "90%": 66}, "percent_of_heat_by_frequency_cm-1": {"0 to 10": 2, "10 to 20": 16, "20 to 30": 28, "30 to 40": 18, "40 to 50": 10, "50 to 60": 12, "60 to 70": 5, "70 to 80": 1, "80 to 90": 1, "90 to 100": 1, "over 100": 5}, "percent_of_heat_by_branch": {"1": 22, "2": 22, "3": 29, "4": 11, "5": 5, "6": 2, "7 to 30": 9}, "modes_that_carry_the_most_heat": [{"branch": 3, "at": "q = (1/9, 0, 0)", "equivalent_wavevectors": 6, "frequency_cm-1": 21, "speed_km_per_s": 3.5, "lifetime_ps": 77, "percent_of_heat": 5.3}, {"branch": 3, "at": "q = (1/9, 0, 1/9)", "equivalent_wavevectors": 12, "frequency_cm-1": 23, "speed_km_per_s": 3.2, "lifetime_ps": 50, "percent_of_heat": 5.1}, {"branch": 2, "at": "q = (1/9, 0, 1/9)", "equivalent_wavevectors": 12, "frequency_cm-1": 14, "speed_km_per_s": 2.1, "lifetime_ps": 86, "percent_of_heat": 3.8}, {"branch": 1, "at": "q = (1/9, 0, 1/9)", "equivalent_wavevectors": 12, "frequency_cm-1": 13, "speed_km_per_s": 1.7, "lifetime_ps": 100, "percent_of_heat": 2.9}, {"branch": 2, "at": "q = (1/9, 0, 0)", "equivalent_wavevectors": 6, "frequency_cm-1": 13, "speed_km_per_s": 2.2, "lifetime_ps": 88, "percent_of_heat": 2.5}, {"branch": 1, "at": "q = (1/9, 0, 2/9)", "equivalent_wavevectors": 12, "frequency_cm-1": 17, "speed_km_per_s": 1.8, "lifetime_ps": 69, "percent_of_heat": 1.9}, {"branch": 1, "at": "q = (1/9, 0, 0)", "equivalent_wavevectors": 6, "frequency_cm-1": 8, "speed_km_per_s": 1.4, "lifetime_ps": 120, "percent_of_heat": 1.6}, {"branch": 3, "at": "q = (1/9, 0, 2/9)", "equivalent_wavevectors": 12, "frequency_cm-1": 26, "speed_km_per_s": 2.3, "lifetime_ps": 30, "percent_of_heat": 1.4}], "heat_capacity_weighted_anharmonic_linewidth_percent_of_frequency": 0.88, "cubic_forces_at_classical_thermal_displacements_percent_of_harmonic": 19, "four_phonon_percent_of_heat_carrying_phonons_scattering": 8, "tunnelling_percent_of_conductivity": 2}, "structure": {"cell": {"a": 7.253, "c": 7.291}, "sites": [["Y", "2c", "1/3", "2/3", 0], ["Si", "2e", 0, 0, 0.1581], ["Te", "6k", 0.3307, 0, 0.2649]], "relaxed_in": "r²SCAN+rVV10", "starting_structure": "a guess, made by putting other elements into another crystal's structure, and relaxing or resizing it with learned potentials"}, "ground_state": {"method": "r²SCAN+rVV10", "program": "dft", "energy_above_hull_meV_per_atom": 7, "magnetic_order": "none"}, "notes_on_the_results": {"notes": ["The conductivity would be 9% higher without four-phonon scattering, and 4% lower in the relaxation-time approximation.", "Our own correction for the longest sound waves, which phono3py's mesh samples poorly, gives 10% of the conductivity.", "The grains' walls are taken to scatter every phonon. The conductivity in grains includes 0.07 W/(m K) of tunnelling, which was calculated again with the walls' scattering added to the modes' widths. The values by axis within one grain include tunnelling.", "By the fitted force constants, the lowest optical mode at Γ is 37 cm⁻¹, with 75% of its kinetic energy on Te and 25% on Y; and the lowest mode of the waves that double the cell, at A, is 20 cm⁻¹, moving the atoms mostly perpendicular to c, with 76% of its kinetic energy on Te and 18% on Y. Under 40 cm⁻¹ the fit can be off by tens of cm⁻¹, and can hide a weak instability. A mode can be low because its atoms are heavy, so these shares needn't show which atom is held most loosely.", "A separate calculation of its harmonic spectrum, by frozen waves, found no imaginary mode at its own wavevectors.", "The remaining notes are on the crystal's structure and ground state.", "The crystal lies 7 meV per atom above another structure of this formula, one from our own calculations in space group P-1."]}, "run_times": {"this_property": ["Drawing of randomly displaced supercells: 2 s on 4 vCPUs (Intel Xeon).", "r²SCAN+rVV10 single point, 100 runs: from 8 s (30 atoms, 2×2×2 k-mesh) to 48 s (50 atoms, 12 k-points) on 16 vCPUs, summing to 28 min.", "r²SCAN DFPT permittivity and Born charges with their ground state (10 atoms, 81 k-points, 375-point k-mesh for the density and further k-points of its own for the field's response): 77 s on 16 vCPUs (AMD EPYC).", "phono3py and FourPhonon, phonon Boltzmann transport with three-phonon scattering and randomly sampled four-phonon processes, after a fit of force constants to given forces (10 atoms, 729 three-phonon q-points): 2.5 min on 16 vCPUs (Intel Xeon).", "Together these used 8.6 vCPU-hours."]}}